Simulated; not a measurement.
{"formula": "CaMg4Pd15", "space_group": "P4/mmm", "property": "plasma frequency and Fermi velocity", "method": {"name": "r²SCAN", "program": "The DFT code and BoltzTraP2 26.3.1", "known_error": "In our tests on 28 metals, its plasma frequencies missed the measured ones by 13% in the median and were mostly too high, most of all in the magnets Fe and FeSn, at 1.7 and 2.6 times the measured."}, "notes": ["BoltzTraP2 interpolated the bands from 17019 irreducible k-points. The sums over the Fermi surface are at 300 K, without spin–orbit coupling. The plasma frequency is Drude's, unscreened. All electrons are taken to have one mean free path λ, which isn't calculated. Correlations that make electrons heavier are left out."], "values": {"plasma_frequency_eV": 4.64, "rms_fermi_velocity_1e5_m_per_s": 3.81, "resistivity_times_mean_free_path_1e-16_ohm_m2": 11.0, "lowest_plasma_frequency_eV": 4.13, "highest_plasma_frequency_eV": 4.88, "resistivity_times_mean_free_path_along_best_axis_1e-16_ohm_m2": 10.2, "resistivity_times_mean_free_path_along_worst_axis_1e-16_ohm_m2": 13.3}, "structure": {"cell": {"a": 3.977, "c": 19.693}, "sites": [["Ca", "1a", 0, 0, 0], ["Mg", "2g", 0, 0, 0.206], ["Mg", "2g", 0, 0, 0.402], ["Pd", "1c", 0.5, 0.5, 0], ["Pd", "2e", 0, 0.5, 0.5], ["Pd", "2h", 0.5, 0.5, 0.2061], ["Pd", "2h", 0.5, 0.5, 0.4022], ["Pd", "4i", 0, 0.5, 0.1086], ["Pd", "4i", 0, 0.5, 0.3042]], "relaxed_in": "r²SCAN", "starting_structure": "a calculated one from the Alexandria database"}, "ground_state": {"method": "r²SCAN", "program": "dft", "energy_above_hull_meV_per_atom": 20, "magnetic_order": "none"}, "notes_on_the_results": {"notes": ["The plasma frequency is 4.88 eV in the ab plane and 4.13 along c, with a root mean square of 4.64. On their own k-mesh, these sums have 0.89 states per eV and atom at the Fermi level.", "The resistivity times λ is 10.2 × 10⁻¹⁶ Ω m² in the ab plane and 13.3 along c, with a harmonic mean of 11.0."]}, "run_times": {"this_property": ["r²SCAN single point with band energies, 71 runs (20 atoms, 144 k-points): from 17 s (bands at 44 k-points) to 2.8 min (bands at 516 k-points) on 16 vCPUs, summing to 65 min.", "BoltzTraP2, band interpolation and Boltzmann transport, 6 runs (20 atoms, 15 bands): from 6 s (44 irreducible k-points) to 98 s (3,125 irreducible k-points) on 4 vCPUs (AMD EPYC), summing to 2.4 min.", "BoltzTraP2, band interpolation and Boltzmann transport, 2 runs (20 atoms, 15 bands): 5.2 min (8,330 irreducible k-points) and 34 min (17,019 irreducible k-points) on 32 vCPUs.", "Together these used 38 vCPU-hours."]}}